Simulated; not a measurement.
{"material": "amorphous Al₆₆Mg₃₄ oxide", "family": "amorphous high-κ oxides", "design": {"base": "Al", "second": "Mg", "second_percent": 34, "third": null, "third_percent": 0, "fourth": null, "fourth_percent": 0, "nitrogen": 0}, "nominal_atomic_percent": {"Al": 28.33, "Mg": 14.59, "O": 57.08}, "method": "One cell of this glass, which learned potentials quenched from the melt and DFT then relaxed. One cell's values scatter about the glass's. Springs kept the hot anions from pairing. So fast a quench leaves more disorder than a real glass has, and the composition may really crystallise or unmix. VASP then calculated the cells in r²SCAN+rVV10 at one k-point, without spin. A cell counts as relaxed if no force is over 0.15 eV/Å. A learned potential proposes how the ions follow a strain or a field, and directions in which it slides are pinned. That can leave one cell's modulus a fifth too high. The moduli are Voigt's averages, an upper bound. Neighbours are counted within 1.32 times the cation's usual distance to its three nearest anions, and their means are over the cations. The mean bond length averages each kind of bond's median. The formation energy is from the elements' crystals and molecules, whose runs had their own cutoff and k-meshes, with no correction. The electrons' responses are plain r²SCAN's. The spectrum is of independent electrons on a finer mesh, with the empty bands raised by HSE06's shift. Tauc's line is fitted where α is 30,000 to 200,000 per cm, and no gap is given where it ends well below the cells' lowest transitions. The index is at 633 nm, from ε∞ in a finite field, with that spectrum's dispersion.", "check_against_measurements": {"summary": "Against measurements on dense films and bulk glasses of oxides and oxynitrides, this method's mean error, and its root-mean-square error in a change, were: density 1% low and 5% (45 cases); Young's modulus 18% low and 21% (29 cases); index 1% high and 3% (34 cases); dielectric constant κ 3% low and 37% (76 cases); Tauc gap 13% low and 23% (31 cases, and 1 with no value). Over amorphous materials of all sorts, they were 1% high and 2% for 50 bond lengths, and 1% high and 13% for 53 coordination numbers. No formation energy or thermal conductivity was compared.", "properties": {"density": {"bar": "met", "least_change_taken_as_resolved": "12%"}, "Young's modulus": {"bar": "missed, with an error in a change of 21% (23% among films), against a bar of 11% and 64% for predicting no change", "least_change_taken_as_resolved": "26%"}, "refractive index": {"bar": "missed, with an error in a change of 4.1% among films, against a bar of 3.5% and 19% for predicting no change", "least_change_taken_as_resolved": "7%"}, "dielectric constant κ": {"bar": "missed, with an error in a change of 37% (45% among films), against a bar of 15% and 90% for predicting no change", "least_change_taken_as_resolved": "57%"}, "Tauc gap": {"bar": "missed, with an error in a change of 23%, against a bar of 9% and 39% for predicting no change", "least_change_taken_as_resolved": "26%"}, "mean bond length": {"bar": "missed, with an error in a change of 2.7% among films, against a bar of 2% and 22% for predicting no change", "least_change_taken_as_resolved": "4%"}, "mean coordination number": {"bar": "missed, with an error in a change of 13% (15% among films), against a bar of 10% and 69% for predicting no change", "least_change_taken_as_resolved": "17%"}}}, "atoms_in_the_cell": {"Al": 28, "Mg": 14, "O": 56}, "density_g_per_cm3": 3.004, "youngs_modulus_gpa": 136.692, "mean_coordination": 4.524, "mean_bond_length_angstrom": 1.874, "formation_energy_ev_per_atom": -3.131, "bulk_modulus_gpa": 113.871, "shear_modulus_gpa": 52.576, "failures": [], "structure_from_the_learned_potential": {"cubic_cell_side_angstrom": 10.337, "positions_angstrom": {"Al": [[10.222, 8.833, 7.489], [2.483, 4.153, 2.448], [10.236, 7.986, 3.171], [8.149, 7.274, 8.258], [8.918, 0.343, 2.302], [4.756, 3.241, 8.118], [1.586, 7.003, 0.811], [4.209, 5.66, 6.823], [9.782, 1.941, 9.834], [7.999, 2.26, 4.89], [0.249, 0.209, 4.924], [1.884, 3.04, 8.576], [5.25, 3.103, 0.533], [0.958, 3.301, 5.497], [7.205, 3.939, 2.947], [5.596, 8.055, 6.588], [2.297, 9.248, 3.128], [9.837, 6.22, 5.653], [9.047, 4.227, 7.56], [4.979, 0.423, 9.249], [2.964, 8.665, 8.724], [3.762, 1.275, 2.959], [5.104, 8.724, 3.654], [7.991, 9.914, 9.643], [7.533, 6.883, 3.701], [4.965, 5.892, 2.192], [0.174, 4.647, 0.021], [9.74, 3.284, 2.106]], "Mg": [[6.412, 0.969, 1.963], [8.571, 6.314, 0.954], [6.275, 8.367, 0.621], [1.435, 6.371, 7.935], [5.122, 0.882, 5.797], [2.928, 8.597, 5.898], [7.718, 9.54, 5.535], [3.354, 5.266, 9.975], [6.851, 4.881, 5.985], [6.343, 5.303, 9.367], [7.178, 1.882, 7.735], [2.74, 1.284, 0.389], [4.569, 3.587, 4.603], [2.45, 6.151, 4.339]], "O": [[5.062, 4.943, 0.686], [4.898, 9.286, 5.49], [3.379, 10.112, 9.532], [7.841, 1.062, 3.441], [5.022, 10.333, 2.891], [7.846, 9.876, 1.11], [2.471, 0.358, 2.18], [1.551, 4.743, 9.122], [3.376, 8.019, 3.861], [5.084, 1.318, 0.41], [3.564, 2.776, 1.917], [7.845, 5.505, 7.887], [4.755, 3.957, 6.491], [8.056, 3.224, 6.568], [5.505, 6.42, 5.93], [9.625, 9.683, 6.108], [6.825, 8.394, 4.133], [8.799, 7.307, 2.556], [10.32, 4.658, 6.35], [9.128, 8.783, 8.904], [4.559, 5.376, 8.488], [9.585, 1.667, 1.291], [7.113, 0.995, 5.926], [10.225, 1.91, 5.037], [3.506, 3.027, 9.379], [9.945, 9.741, 3.379], [8.924, 4.427, 1.041], [2.474, 7.274, 9.661], [8.482, 1.114, 9.029], [1.922, 2.876, 6.881], [1.151, 1.743, 9.559], [6.197, 3.324, 9.183], [2.588, 5.725, 1.486], [7.314, 6.994, 9.934], [6.715, 5.632, 2.74], [2.646, 6.285, 6.325], [6.494, 2.915, 1.77], [3.933, 1.811, 4.579], [0.052, 6.411, 0.205], [5.217, 7.647, 2.056], [1.693, 4.143, 4.093], [8.827, 3.503, 3.554], [8.223, 6.072, 5.07], [0.975, 3.733, 1.438], [5.128, 1.43, 7.77], [6.281, 9.6, 9.395], [1.272, 8.182, 2.073], [1.821, 9.832, 4.75], [9.902, 7.065, 7.261], [9.665, 3.571, 9.074], [1.622, 8.771, 7.571], [3.99, 5.068, 3.437], [6.532, 3.467, 4.505], [0.538, 7.004, 4.476], [4.225, 8.16, 7.658], [7.247, 8.268, 7.076]]}}, "structure_relaxed_by_dft": {"cubic_cell_side_angstrom": 10.326, "positions_angstrom": {"Al": [[10.208, 8.82, 7.478], [2.474, 4.146, 2.44], [10.229, 7.981, 3.168], [8.141, 7.264, 8.245], [8.9, 0.339, 2.304], [4.754, 3.252, 8.116], [1.59, 7.003, 0.808], [4.209, 5.669, 6.822], [9.766, 1.932, 9.823], [7.997, 2.255, 4.888], [0.255, 0.209, 4.918], [1.879, 3.023, 8.563], [5.237, 3.098, 0.54], [0.955, 3.297, 5.489], [7.194, 3.933, 2.955], [5.594, 8.055, 6.573], [2.31, 9.239, 3.124], [9.834, 6.205, 5.643], [9.041, 4.219, 7.553], [4.969, 0.425, 9.237], [2.967, 8.653, 8.713], [3.759, 1.286, 2.943], [5.1, 8.716, 3.652], [7.976, 9.894, 9.632], [7.526, 6.872, 3.696], [4.958, 5.885, 2.197], [0.178, 4.645, 0.017], [9.725, 3.286, 2.1]], "Mg": [[6.405, 0.967, 1.962], [8.579, 6.328, 0.938], [6.256, 8.358, 0.623], [1.436, 6.368, 7.928], [5.116, 0.894, 5.787], [2.925, 8.589, 5.894], [7.708, 9.538, 5.522], [3.349, 5.258, 9.965], [6.842, 4.876, 5.986], [6.345, 5.29, 9.375], [7.17, 1.879, 7.725], [2.736, 1.284, 0.385], [4.564, 3.591, 4.603], [2.453, 6.144, 4.332]], "O": [[5.051, 4.939, 0.69], [4.897, 9.289, 5.482], [3.367, 10.109, 9.51], [7.825, 1.051, 3.447], [5.008, 10.32, 2.882], [7.835, 9.859, 1.108], [2.469, 0.361, 2.17], [1.553, 4.733, 9.105], [3.377, 8.003, 3.865], [5.074, 1.312, 0.411], [3.558, 2.78, 1.895], [7.84, 5.498, 7.885], [4.763, 3.963, 6.49], [8.046, 3.223, 6.563], [5.5, 6.421, 5.916], [9.619, 9.661, 6.091], [6.814, 8.379, 4.131], [8.792, 7.3, 2.553], [10.31, 4.645, 6.339], [9.117, 8.768, 8.894], [4.562, 5.368, 8.486], [9.565, 1.664, 1.292], [7.107, 0.994, 5.928], [10.203, 1.906, 5.044], [3.498, 3.028, 9.372], [9.934, 9.731, 3.379], [8.916, 4.439, 1.033], [2.496, 7.261, 9.656], [8.47, 1.106, 9.017], [1.915, 2.854, 6.868], [1.145, 1.731, 9.547], [6.192, 3.319, 9.186], [2.572, 5.713, 1.483], [7.308, 6.993, 9.921], [6.697, 5.621, 2.754], [2.639, 6.275, 6.317], [6.477, 2.911, 1.78], [3.929, 1.819, 4.563], [0.062, 6.414, 0.183], [5.201, 7.638, 2.054], [1.675, 4.132, 4.079], [8.816, 3.5, 3.55], [8.219, 6.06, 5.064], [0.972, 3.727, 1.428], [5.119, 1.437, 7.764], [6.266, 9.585, 9.383], [1.279, 8.174, 2.075], [1.825, 9.819, 4.745], [9.891, 7.052, 7.25], [9.658, 3.565, 9.065], [1.616, 8.748, 7.571], [3.978, 5.059, 3.435], [6.524, 3.461, 4.511], [0.544, 6.996, 4.47], [4.215, 8.144, 7.635], [7.243, 8.26, 7.064]]}}, "run_times": ["melt and quench on the learned potential PET-MAD-S 1.6 (with VASP's single points, to correct its pressure), 6 runs (98 to 100 atoms): 5,500 to 12,747 s each on 4 vCPUs (AMD EPYC).", "r²SCAN+rVV10 relaxation in VASP, 6 runs (98 to 100 atoms): 167 to 537 s each on 16 vCPUs (AMD EPYC, Intel Xeon).", "r²SCAN response to a field in VASP, 4 runs (98 to 100 atoms): 718 to 1,243 s each on 16 vCPUs (AMD EPYC).", "r²SCAN+rVV10 force constants in VASP, 4 runs (98 to 100 atoms): 609 to 1,069 s each on 16 vCPUs (AMD EPYC).", "r²SCAN+rVV10 elastic constants in VASP, 6 runs (98 to 100 atoms): 534 to 1,106 s each on 16 vCPUs (AMD EPYC).", "HSE06 levels in VASP, 4 runs (98 to 100 atoms): 93 to 196 s each on 16 vCPUs (AMD EPYC, Intel Xeon).", "r²SCAN optical spectrum in VASP, 4 runs (98 to 100 atoms): 336 to 815 s each on 16 vCPUs (AMD EPYC, Intel Xeon)."]}